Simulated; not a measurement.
{"formula": "CoSe", "space_group": "P-3m1", "property": "magnetic ground state among collinear orders", "method": {"name": "r²SCAN+rVV10", "program": "dft", "known_error": "On insulators without a U in our tests, it told rightly whether a magnet has a net moment or is an antiferromagnet in 124 of 135, missed measured ordered moments by 0.4 μB on average, and gave an order to 9 of 22 that really have none. Its competing phases and elements may have used any of our builds. Put on one zero, their energies agreed within 0.13 meV per atom in nine of ten, but about one magnetic run in fifty ended in another state."}, "notes": ["The moments are spins alone, and a site's is that within a sphere whose radius is about 0.4 of its atom's shortest bond.", "r²SCAN's large moments can open a gap in a chalcogenide or pnictide of Fe, Co or Ni that is really a metal, as FeSe is, though a real gap may also be over twice as wide.", "r²SCAN puts the magnetic metals Cr, Fe and Co too low in energy beside many of their compounds, so this crystal's energy above the hull may be too high."], "caution": "Some of these results are doubtful; see the notes after them.", "structure": {"cell": {"a": 3.86, "c": 6.422}, "sites": [["Co", "2d", "1/3", "2/3", 0.1248], ["Se", "2d", "1/3", "2/3", 0.7489]], "relaxed_in": "r²SCAN+rVV10", "starting_structure": "a calculated one from the Alexandria database"}, "values": {"magnetic_order": "antiferromagnetic", "kind_of_order_is_decided_in_this_method": false, "net_moment_μB_per_formula_unit": 0.0, "site_moments_μB": {"Co": [2.01, -2.01]}, "list_of_orders_from_another_structure_or_filling": [{"order": "the ground state's order (spins opposed in 2/3 of the Co–Co pairs at 2.74 Å, 1/3 at 4.74 Å and 2/3 at 5.31 Å)", "energy_meV_per_magnetic_atom": -252}, {"order": "spins opposed in 2/3 of the Co–Co pairs at 2.74 Å, none at 4.74 Å and 1/3 at 5.31 Å", "energy_meV_per_magnetic_atom": -215}, {"order": "spins opposed in 2/3 of the Co–Co pairs at 2.74 Å, none at 4.74 Å and 2/3 at 5.31 Å", "energy_meV_per_magnetic_atom": -215}, {"order": "spins opposed in all of the Co–Co pairs at 2.74 Å, all at 4.74 Å and all at 5.31 Å", "energy_meV_per_magnetic_atom": -186}, {"order": "parallel spins", "energy_meV_per_magnetic_atom": 0}]}, "ground_state": {"method": "r²SCAN+rVV10", "program": "dft", "energy_above_hull_meV_per_atom": 100}, "notes_on_the_results": {"notes": ["By their coarse meshes of k-points, the list's energies can be several meV off.", "The runs in the list of orders had another structure, spin state or filling of the orbitals than the ground state, so their energies don't measure the coupling of its spins.", "Another structure of this formula, one built by analogy with a form of MnSe, in space group F-43m, lies 67 meV per atom below the crystal.", "Another structure of this formula, one from the Materials Project in space group P6_3/mmc, lies 33 meV per atom below the crystal.", "The magnetic order is undecided, since the states that were compared may fill their orbitals differently. The values are for the one that ends lowest. Spins are opposed in 2/3 of the Co–Co pairs at 2.74 Å and in 2/3 at 3.86 Å.", "This is the lowest state found from 25 collinear starts. The list's distances and energies, per Co, are from rougher runs with fewer k-points, on one structure close to the final one. With the two compared states relaxed and with the full k-points, this state lies 187 meV per Co below parallel spins. The list leaves out further states, from −180 up. In the list, the states at −215, −186 and 0 are metals.", "This order drops a symmetry axis through the Co ions, whose partly filled d level can then take a filling of its orbitals that parallel spins may have missed. So its difference from parallel spins may not be a coupling of the spins, and the order is in doubt.", "Parallel spins gain 28 meV per Co when they are relaxed from the opposed order's symmetrised structure and larger moments. That shifts atoms by up to 0.15 Å, and the gain includes any tilts or other moves that come with it. The comparison of the orders is with that state.", "In its magnetic order, a distortion strains the crystal by up to 0.3% and shifts atoms by up to 0.07 Å, which is averaged out in the structure that is given. Before that averaging, Co has 4 Se at 2.35 to 2.42 Å."]}}